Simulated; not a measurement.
{"formula": "CaZr4S8", "space_group": "R-3m", "property": "relaxed structure and formation energy", "method": {"name": "r²SCAN", "program": "dft", "known_error": "On compounds other than oxides and halides in our tests, it missed measured formation enthalpies by 0.06 eV per atom and volumes by 1.6% on average. Its competing phases and elements may have used any of our builds. Put on one zero, their energies agreed within 0.13 meV per atom in nine of ten, but about one magnetic run in fifty ended in another state."}, "notes": ["A learned potential took the relaxation's first steps, and DFT finished it. No distortion of lower symmetry was looked for, except any that an order of spins or orbitals brings, so the crystal may be unstable against one.", "The hull is built from a list of measured and predicted phases of these elements, in the same method. Most of those were relaxed by a learned potential and then loosely by DFT, which in a few left the potential's cell as it was.", "In our tests the cohesive energies of 22 transition metals missed by 0.4 eV per atom on average, and a compound carries its elements' errors in proportion.", "The states at the Fermi level are averaged over about 0.1 eV.", "A label such as Zr1 counts that element's sites, in the structure's order.", "The formation energy is relative to fcc Ca, ω-Zr (lower in r²SCAN than its usual form) and orthorhombic S₈.", "Our list of phases has no other structure of this formula, so none was compared."], "structure": {"cell": {"a": 7.305, "c": 19.978}, "sites": [["Ca", "3a", 0, 0, 0], ["Zr", "3b", 0, 0, 0.5], ["Zr", "9d", 0.5, 0, 0.5], ["S", "6c", 0, 0, 0.2399], ["S", "18h", 0.1655, 0.8345, 0.5757]], "relaxed_in": "r²SCAN", "before_relaxation": {"source": "a guess, made by putting other elements into another crystal's structure, and relaxing or resizing it with learned potentials", "space_group": "R-3m", "cell": {"a": 7.326, "c": 20.179}, "sites": [["Ca", "3a", 0, 0, 0], ["Zr", "3b", 0, 0, 0.5], ["Zr", "9d", 0.5, 0, 0.5], ["S", "6c", 0, 0, 0.2392], ["S", "18h", 0.1655, 0.8345, 0.5747]]}}, "values": {"formation_energy_eV_per_atom": -1.93, "energy_above_hull_meV_per_atom": 0, "cohesive_energy_eV_per_atom": 5.66, "band_gap_eV": 0.0, "states_at_fermi_level_per_eV_per_atom": 0.36, "unenhanced_sommerfeld_coefficient_mJ_per_K2_per_mol_of_atoms": 0.85, "density_g_per_cm3": 3.57, "volume_Å3_per_atom": 23.67, "magnetic_order": "none", "dimensions_of_bonding": 3, "is_polar": false, "nearest_neighbours_Å": {"Zr–S": 2.57, "Ca–S": 2.8}, "neighbours": {"Ca": "6 S at 2.80 Å [CaS₆ octahedron, angles 82 to 98°]", "Zr1": "6 S at 2.58 Å [ZrS₆ octahedron]", "Zr2": "6 S (2 at 2.57 and 4 at 2.60 Å) [ZrS₆ octahedron]", "S1": "3 Zr at 2.57 Å", "S2": "3 Zr (1 at 2.58 and 2 at 2.60 Å) and 1 Ca at 2.80 Å"}, "shortest_distances_of_other_pairs_Å": {"Zr–Zr": 3.65, "Ca–Zr": 3.94}, "lowest_mixture_of_other_formulas": [{"formula": "Zr5S8", "space_group": "R-3m", "share_of_atoms": 0.5, "formation_energy_eV_per_atom": -1.854, "structure_is_by_analogy": true}, {"formula": "ZrS2", "space_group": "P-3m1", "share_of_atoms": 0.308, "formation_energy_eV_per_atom": -1.793, "structure_is_from": "the Materials Project"}, {"formula": "Ca6ZrS8", "space_group": "Fm-3m", "share_of_atoms": 0.192, "formation_energy_eV_per_atom": -2.335, "structure_is_from": "our own calculations"}], "energy_above_that_mixture_meV_per_atom": -2}, "notes_on_the_results": {"notes": ["Through its 6 S, Ca shares edges with 6 Zr, and corners with 6 Zr. Through its 6 S, Zr1 shares edges with 6 Zr, and corners with 6 Ca. Through its 6 S, Zr2 shares edges with 2 Ca and 6 Zr.", "The relaxed crystal is itself among the listed phases, one built by analogy with a form of CaTi₄S₈.", "No lower state came from starting with parallel or opposed spins. The first, coarse run had moments, which died in the relaxation."]}, "run_times": {"relaxation_and_ground_state": ["The learned potential PET-MAD, first guess at the structure, which DFT may not use (13 atoms): 13 s on 4 vCPUs (AMD EPYC).", "r²SCAN single point, 8 runs (13 atoms): from 8 s (128 k-points, light settings) to 21 s (5×5×5 k-mesh, spin-polarised, light settings) on 4 vCPUs (AMD EPYC), summing to 2.0 min.", "r²SCAN single point, 4 runs (spin-polarised, light settings): from 9 s (26 atoms, 64 k-points) to 12 s (13 atoms, 5×5×5 k-mesh) on 16 vCPUs (AMD EPYC), summing to 45 s.", "r²SCAN relaxation, 2 runs (13 atoms, 5×5×5 k-mesh, spin-polarised, 5 steps): 12 to 15 s each on 16 vCPUs (AMD EPYC).", "r²SCAN single point with band energies (13 atoms, 196 k-points, bands at 101 k-points): 16 s on 16 vCPUs (AMD EPYC).", "Together these used 32 vCPU-minutes."]}}